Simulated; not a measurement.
{"formula": "Bi3InSe6", "space_group": "Cmc2_1", "property": "infrared spectrum", "method": {"name": "r²SCAN+rVV10, from the harmonic vibrations at Γ and the Born charges, with the response to a field in r²SCAN", "program": "dft", "known_error": "In our tests of r²SCAN on 200 measured infrared and Raman lines of 41 crystals, half of the frequencies were within 1.6% and nine in ten within 7%, soft ones worst, but no intensity was compared with a measurement."}, "notes": ["By symmetry, the optical modes are 13A2, seen in Raman spectra alone; and 16A1 + 12B1 + 16B2, seen in both Raman and infrared spectra.", "Only a few kinds of bond are examined in naming a mode's motion, so it may also stretch others.", "The lines are at their harmonic, transverse frequencies. Stability away from Γ wasn't calculated. Intensities are areas, averaged over directions and for a mole of the formula as it's written. A relative one has the largest as 100, and is null where symmetry forbids the line. Brackets give the direction of the field that is absorbed. Only the main shares of the kinetic energy are given.", "r²SCAN can greatly overstate the polar distortion of a salt of Pb or Bi, and the frequencies and the static permittivity may then be well off.", "The values leave out spin–orbit coupling.", "The remaining notes are on the crystal's structure and ground state.", "Without spin–orbit coupling, the gap in r²SCAN+rVV10 of a compound of Pb, Bi or Po can be far wider than the real one, as it is in PbTe and Bi₂Te₃.", "With spin–orbit coupling a gap in r²SCAN+rVV10 is usually too narrow, so it needn't be nearer the real one than the gap without."], "caution": "Some of these results are doubtful; see the notes after them.", "values": {"infrared_active_lines": 44, "strongest_line_cm-1": 39, "its_intensity_km_per_mol": 844, "total_intensity_km_per_mol": 4881, "highest_polar_longitudinal_frequency_cm-1": 235, "lines": [{"frequency_cm-1": 14, "symmetry": "A2", "relative_intensity": null, "raman_active": true, "kinetic_energy": "Bi 89%"}, {"frequency_cm-1": 18, "symmetry": "B2 (∥ b)", "relative_intensity": 21, "raman_active": true, "kinetic_energy": "Bi 88%"}, {"frequency_cm-1": 21, "symmetry": "B1 (∥ a)", "relative_intensity": 13, "raman_active": true, "kinetic_energy": "Bi 92%"}, {"frequency_cm-1": 26, "symmetry": "A1 (∥ c)", "relative_intensity": 13, "raman_active": true, "kinetic_energy": "Bi 79%, Se 16%"}, {"frequency_cm-1": 26, "symmetry": "A2", "relative_intensity": null, "raman_active": true, "kinetic_energy": "Bi 93%"}, {"frequency_cm-1": 31, "symmetry": "A1 (∥ c)", "relative_intensity": 0, "raman_active": true, "kinetic_energy": "Bi 84%, Se 15%"}, {"frequency_cm-1": 39, "symmetry": "B1 (∥ a)", "relative_intensity": 100, "raman_active": true, "kinetic_energy": "Se 40%, Bi 40%, In 20%", "motion": "stretches Bi–Se"}, {"frequency_cm-1": 44, "symmetry": "A2", "relative_intensity": null, "raman_active": true, "kinetic_energy": "In 46%, Se 29%, Bi 26%"}, {"frequency_cm-1": 45, "symmetry": "B2 (∥ b)", "relative_intensity": 9, "raman_active": true, "kinetic_energy": "Bi 54%, In 23%, Se 22%"}, {"frequency_cm-1": 50, "symmetry": "A1 (∥ c)", "relative_intensity": 0, "raman_active": true, "kinetic_energy": "Se 36%, In 35%, Bi 30%"}, {"frequency_cm-1": 52, "symmetry": "B1 (∥ a)", "relative_intensity": 21, "raman_active": true, "kinetic_energy": "Bi 74%, Se 19%"}, {"frequency_cm-1": 58, "symmetry": "B2 (∥ b)", "relative_intensity": 6, "raman_active": true, "kinetic_energy": "Bi 47%, Se 38%"}, {"frequency_cm-1": 59, "symmetry": "A2", "relative_intensity": null, "raman_active": true, "kinetic_energy": "Bi 86%"}, {"frequency_cm-1": 65, "symmetry": "B2 (∥ b)", "relative_intensity": 0, "raman_active": true, "kinetic_energy": "Bi 82%, Se 16%"}, {"frequency_cm-1": 67, "symmetry": "A1 (∥ c)", "relative_intensity": 11, "raman_active": true, "kinetic_energy": "Se 42%, Bi 35%, In 22%"}, {"frequency_cm-1": 68, "symmetry": "B2 (∥ b)", "relative_intensity": 6, "raman_active": true, "kinetic_energy": "In 37%, Se 33%, Bi 31%"}, {"frequency_cm-1": 69, "symmetry": "A2", "relative_intensity": null, "raman_active": true, "kinetic_energy": "Bi 67%, Se 27%"}, {"frequency_cm-1": 69, "symmetry": "B1 (∥ a)", "relative_intensity": 13, "raman_active": true, "kinetic_energy": "Se 66%, In 19%, Bi 15%"}, {"frequency_cm-1": 81, "symmetry": "B1 (∥ a)", "relative_intensity": 55, "raman_active": true, "kinetic_energy": "Se 85%", "motion": "stretches Bi–Se"}, {"frequency_cm-1": 86, "symmetry": "A1 (∥ c)", "relative_intensity": 0, "raman_active": true, "kinetic_energy": "Bi 58%, Se 41%"}, {"frequency_cm-1": 89, "symmetry": "A1 (∥ c)", "relative_intensity": 17, "raman_active": true, "kinetic_energy": "Se 81%", "motion": "stretches Bi–Se"}, {"frequency_cm-1": 93, "symmetry": "B2 (∥ b)", "relative_intensity": 37, "raman_active": true, "kinetic_energy": "Se 75%"}, {"frequency_cm-1": 93, "symmetry": "A1 (∥ c)", "relative_intensity": 1, "raman_active": true, "kinetic_energy": "Se 55%, Bi 34%"}, {"frequency_cm-1": 95, "symmetry": "B1 (∥ a)", "relative_intensity": 1, "raman_active": true, "kinetic_energy": "Bi 61%, Se 37%"}, {"frequency_cm-1": 95, "symmetry": "A2", "relative_intensity": null, "raman_active": true, "kinetic_energy": "Se 93%", "motion": "turns InSe₄ groups"}, {"frequency_cm-1": 97, "symmetry": "A2", "relative_intensity": null, "raman_active": true, "kinetic_energy": "Se 92%", "motion": "stretches Bi–Se"}, {"frequency_cm-1": 100, "symmetry": "A1 (∥ c)", "relative_intensity": 1, "raman_active": true, "kinetic_energy": "Se 52%, Bi 39%"}, {"frequency_cm-1": 105, "symmetry": "B2 (∥ b)", "relative_intensity": 34, "raman_active": true, "kinetic_energy": "Se 67%, Bi 29%", "motion": "stretches Bi–Se"}, {"frequency_cm-1": 107, "symmetry": "B1 (∥ a)", "relative_intensity": 13, "raman_active": true, "kinetic_energy": "Se 87%", "motion": "stretches Bi–Se"}, {"frequency_cm-1": 109, "symmetry": "A2", "relative_intensity": null, "raman_active": true, "kinetic_energy": "Se 89%", "motion": "stretches Bi–Se"}, {"frequency_cm-1": 110, "symmetry": "A2", "relative_intensity": null, "raman_active": true, "kinetic_energy": "Se 93%", "motion": "stretches Bi–Se"}, {"frequency_cm-1": 111, "symmetry": "B2 (∥ b)", "relative_intensity": 2, "raman_active": true, "kinetic_energy": "Se 90%", "motion": "stretches Bi–Se"}, {"frequency_cm-1": 115, "symmetry": "A1 (∥ c)", "relative_intensity": 77, "raman_active": true, "kinetic_energy": "Se 76%, Bi 23%", "motion": "stretches Bi–Se"}, {"frequency_cm-1": 115, "symmetry": "B2 (∥ b)", "relative_intensity": 17, "raman_active": true, "kinetic_energy": "Bi 69%, Se 29%"}, {"frequency_cm-1": 119, "symmetry": "B2 (∥ b)", "relative_intensity": 16, "raman_active": true, "kinetic_energy": "Se 84%", "motion": "stretches Bi–Se"}, {"frequency_cm-1": 120, "symmetry": "B1 (∥ a)", "relative_intensity": 0, "raman_active": true, "kinetic_energy": "Se 100%"}, {"frequency_cm-1": 128, "symmetry": "A1 (∥ c)", "relative_intensity": 0, "raman_active": true, "kinetic_energy": "Se 89%", "motion": "stretches Bi–Se"}, {"frequency_cm-1": 128, "symmetry": "A2", "relative_intensity": null, "raman_active": true, "kinetic_energy": "Se 96%"}, {"frequency_cm-1": 130, "symmetry": "B1 (∥ a)", "relative_intensity": 1, "raman_active": true, "kinetic_energy": "Se 68%, Bi 31%", "motion": "stretches Bi–Se"}, {"frequency_cm-1": 132, "symmetry": "A2", "relative_intensity": null, "raman_active": true, "kinetic_energy": "Se 87%", "motion": "stretches Bi–Se"}, {"frequency_cm-1": 133, "symmetry": "A1 (∥ c)", "relative_intensity": 8, "raman_active": true, "kinetic_energy": "Se 78%", "motion": "bends InSe₄ groups"}, {"frequency_cm-1": 134, "symmetry": "A1 (∥ c)", "relative_intensity": 7, "raman_active": true, "kinetic_energy": "Se 75%, Bi 20%", "motion": "stretches Bi–Se"}, {"frequency_cm-1": 136, "symmetry": "B2 (∥ b)", "relative_intensity": 0, "raman_active": true, "kinetic_energy": "Se 94%"}, {"frequency_cm-1": 139, "symmetry": "B1 (∥ a)", "relative_intensity": 4, "raman_active": true, "kinetic_energy": "Se 93%", "motion": "stretches Bi–Se"}, {"frequency_cm-1": 152, "symmetry": "B1 (∥ a)", "relative_intensity": 1, "raman_active": true, "kinetic_energy": "Se 88%", "motion": "stretches Bi–Se"}, {"frequency_cm-1": 155, "symmetry": "B2 (∥ b)", "relative_intensity": 2, "raman_active": true, "kinetic_energy": "Se 88%", "motion": "stretches Bi–Se"}, {"frequency_cm-1": 167, "symmetry": "A1 (∥ c)", "relative_intensity": 12, "raman_active": true, "kinetic_energy": "Se 89%", "motion": "stretches Bi–Se"}, {"frequency_cm-1": 168, "symmetry": "A2", "relative_intensity": null, "raman_active": true, "kinetic_energy": "Se 98%", "motion": "stretches Bi–Se"}, {"frequency_cm-1": 174, "symmetry": "B2 (∥ b)", "relative_intensity": 0, "raman_active": true, "kinetic_energy": "Se 96%", "motion": "stretches Bi–Se"}, {"frequency_cm-1": 181, "symmetry": "A1 (∥ c)", "relative_intensity": 4, "raman_active": true, "kinetic_energy": "Se 98%", "motion": "stretches In–Se symmetrically"}, {"frequency_cm-1": 184, "symmetry": "B2 (∥ b)", "relative_intensity": 1, "raman_active": true, "kinetic_energy": "Se 99%", "motion": "stretches In–Se symmetrically"}, {"frequency_cm-1": 193, "symmetry": "B1 (∥ a)", "relative_intensity": 21, "raman_active": true, "kinetic_energy": "Se 70%, In 29%", "motion": "stretches In–Se antisymmetrically"}, {"frequency_cm-1": 195, "symmetry": "A1 (∥ c)", "relative_intensity": 0, "raman_active": true, "kinetic_energy": "Se 62%, In 36%", "motion": "stretches In–Se antisymmetrically"}, {"frequency_cm-1": 195, "symmetry": "A2", "relative_intensity": null, "raman_active": true, "kinetic_energy": "Se 64%, In 35%", "motion": "stretches In–Se antisymmetrically"}, {"frequency_cm-1": 196, "symmetry": "B2 (∥ b)", "relative_intensity": 13, "raman_active": true, "kinetic_energy": "Se 67%, In 33%", "motion": "stretches In–Se antisymmetrically"}, {"frequency_cm-1": 228, "symmetry": "B2 (∥ b)", "relative_intensity": 0, "raman_active": true, "kinetic_energy": "Se 53%, In 46%", "motion": "stretches In–Se antisymmetrically"}, {"frequency_cm-1": 229, "symmetry": "A1 (∥ c)", "relative_intensity": 17, "raman_active": true, "kinetic_energy": "Se 56%, In 44%", "motion": "stretches In–Se antisymmetrically"}]}, "structure": {"cell": {"a": 11.509, "b": 14.255, "c": 6.956}, "sites": [["Bi", "4a", 0, 0.0972, 0], ["Bi", "8b", 0.1865, 0.3999, 0.098], ["In", "4a", 0, 0.3011, 0.6267], ["Se", "4a", 0, 0.2769, 0.2638], ["Se", "4a", 0, 0.4642, 0.793], ["Se", "8b", 0.1627, 0.0338, 0.2977], ["Se", "8b", 0.1721, 0.2281, 0.8206]], "relaxed_in": "r²SCAN+rVV10", "starting_structure": "a calculated one from the Alexandria database"}, "ground_state": {"method": "r²SCAN+rVV10", "program": "dft", "energy_above_hull_meV_per_atom": 68, "magnetic_order": "none"}, "notes_on_the_results": {"notes": ["The Born charges, as means over directions and each element's atoms, are 6.09 for Bi, 2.84 for In and −3.52 for Se. A line's dipole needn't follow from the mean Born charges, since their principal values run from 4.36 to 7.43 for Bi, from 2.11 to 3.97 for In and from −5.25 to −1.85 for Se.", "The lowest vibration at Γ, at 14 cm⁻¹, is too near zero to tell whether the crystal would distort.", "The remaining notes are on the crystal's structure and ground state.", "Another structure of this formula, one from the Materials Project in space group R3m, lies 64 meV per atom below the crystal.", "The ground state's band edges weren't searched for again with spin–orbit coupling, so its gap with that may be too wide."]}, "run_times": {"this_property": ["r²SCAN+rVV10 finite-difference Γ-point phonons with their ground state, 2 runs (20 atoms): 12 min (48 k-points) and 1.8 h (180 k-points) on 16 vCPUs (Intel Xeon).", "r²SCAN DFPT permittivity and Born charges with their ground state (20 atoms, 48 k-points, 150-point k-mesh for the density and further k-points of its own for the field's response): 8.6 min on 16 vCPUs (Intel Xeon).", "Together these used 34 vCPU-hours."]}}